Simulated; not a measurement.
{"formula": "Zn2Sn2AsP3", "space_group": "C2", "property": "point defect", "of": {"defect": "interstitial H"}, "method": {"name": "r²SCAN supercell at one k-point, searched from several starting structures in PBEsol, corrected for its size, and set against HSE06's band edges", "program": "VASP 6.6.1, with our DFT code for the band edges and the permittivity, and pydefect 0.10.1 for the correction", "known_error": "Hydrogen's levels were 0.07 eV from measured ones on average in eight semiconductors; formation energies were 0.5 eV off for Schottky and Frenkel pairs, nearly all in halides, and a like calculation of neutral oxygen vacancies was 0.8 eV off."}, "notes": ["Charges from +1 to −1 were calculated, in a supercell of 48 atoms whose images lie 10.7 Å apart. There, at one mean-value k-point, away from Γ, VASP relaxed 13 defect structures with PBEsol, and then, with r²SCAN, the best at each charge that the defect held. A relaxation stops, often at its first step in the second functional, once it is predicted to gain under 4 meV more in the first or 8 meV in the second, and that gain is counted. One that runs out of steps may have up to 50 meV left. The size correction (after Kumagai and Oba) uses a static permittivity of 13.2 to 13.7 by axis.", "H₂ is taken as no richer than at 1000 K and 1 bar, and all else is at 0 K.", "Only its likeliest places were calculated, so a lower one may have been missed. Only the nearest neighbours are listed, so longer bonds may be left out."], "structure": {"cell": {"a": 12.781, "b": 5.695, "c": 5.71, "beta": 116.55}, "sites": [["Zn", "4c", 0.1293, 0, 0.8695], ["Sn", "4c", 0.1256, 0.512, 0.379], ["As", "2a", 0, 0.229, 0], ["P", "2b", 0, 0.7797, 0.5], ["P", "4c", 0.2501, 0.2582, 0.7693]], "relaxed_in": "r²SCAN", "starting_structure": "a calculated one from the Open Quantum Materials Database"}, "values": {"host_band_gap_eV": 1.39, "stable_charges": [1, -1], "transition_levels": [{"charges": "+1/-1", "above_valence_band_eV": 1.07, "below_conduction_band_eV": 0.32}], "formation_energy_with_fermi_level_at_valence_band_top_eV": {"+1": 0.84, "-1": 2.98}, "formation_energy_with_fermi_level_in_mid_gap_eV": 1.54, "growth_for_these_energies": {"favours_the_defect": "most", "chemical_potentials_from_elements_at_0_K_eV": {"H": -0.71}, "in_equilibrium_with": ["H₂ gas at 1000 K and 1 bar"]}}, "ground_state": {"method": "r²SCAN", "program": "our DFT code", "energy_above_hull_meV_per_atom": 3, "magnetic_order": "none"}, "notes_on_the_results": {"notes": ["Aligned by the mean electrostatic potential, HSE06's valence-band top lies 0.24 eV below r²SCAN's, and its conduction-band bottom 0.16 eV above r²SCAN's, whose gap is 0.99 eV with the supercell's settings. These values leave out spin–orbit coupling, which narrows the ground state's gap by 0.04 eV. Unless it is said below, a deep level stays put while those edges move, so its depth changes by that edge's shift.", "The level (+1/−1) takes more than one electron at once (negative U), and there the charge 0 lies 0.32 eV higher by a hydrogen-like estimate.", "At a charge of +1, it has 1 P at 1.40 Å. At a charge of −1, it has 2 Sn at 1.93 to 2.16 Å.", "The remaining notes are on the crystal's structure and ground state.", "At its size, the gap in r²SCAN is typically 20 to 40% too narrow, by our tests, and can be under half the real one."]}, "run_times": {"this_property": ["Our DFT code, r²SCAN single point (8 atoms, 48 k-points): 13 s on 4 vCPUs (Intel Xeon Platinum 8488C).", "Our DFT code, HSE06 single point with band energies (8 atoms, 75 k-points, bands at 3 k-points): 86 s on 16 vCPUs (Intel Xeon).", "Our DFT code, r²SCAN single point with band energies (8 atoms, 5×5×5 k-mesh, bands at 4 k-points): 14 s on 4 vCPUs (Intel Xeon).", "Our DFT code, r²SCAN DFPT Γ-point phonons, permittivity and Born charges with their ground state (8 atoms, 128 k-points, 9×9×9 k-mesh for the density and further k-points of its own for the field's response): 2.2 min on 16 vCPUs (AMD EPYC).", "pydefect, finite-size charge corrections, 13 runs: 2 to 3 s each on 4 vCPUs (AMD EPYC), summing to 27 s.", "Its runs, timed or not, include those on the perfect crystal, and any on an element, but not those behind its hull of competing phases."]}}